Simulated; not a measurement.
{"formula": "Ce4O4S3", "space_group": "Pbam", "property": "magnetic ground state among collinear orders", "method": {"name": "r²SCAN", "program": "dft", "known_error": "On compounds of Ce, Yb and the actinides in our tests, it told rightly whether a magnet has a net moment or is an antiferromagnet in 29 of 41, and gave moments to 30 of 43 that have no magnetic order."}, "notes": ["The moments are spins alone, and a site's is that within a sphere whose radius is about 0.4 of its atom's shortest bond.", "A label such as Ce1 counts that element's sites, in the structure's order.", "The polarisation is averaged over about 0.1 eV.", "r²SCAN leaves the 4f electron of trivalent Ce at the Fermi level, which can make an insulator a metal. A partly filled 4f shell has several states in r²SCAN, and a calculation can end in one that is up to 0.1 eV per atom above the lowest.", "Without a U, r²SCAN can turn an insulating oxide or halide with moments into a metal.", "r²SCAN can give a metal moments that are too large, or that the real one lacks, and can choose the wrong order.", "The moment on Ce is the spin alone, without the orbital moment, which opposes the spin and is usually larger."], "caution": "Some of these results are doubtful; see the notes after them.", "structure": {"cell": {"a": 6.852, "b": 14.755, "c": 3.953}, "sites": [["Ce", "4g", 0.2084, 0.3418, 0], ["Ce", "4h", 0.2171, 0.5773, 0.5], ["O", "4g", 0.1188, 0.6221, 0], ["O", "4h", 0.1397, 0.4289, 0.5], ["S", "2a", 0, 0, 0], ["S", "4h", 0.0058, 0.2201, 0.5]], "relaxed_in": "r²SCAN", "starting_structure": "a measured one from the Crystallography Open Database"}, "values": {"magnetic_order": "ferrimagnetic", "kind_of_order_is_decided_in_this_method": false, "net_moment_μB_per_formula_unit": 0.46, "magnetisation_T": 0.027, "site_moments_μB": {"Ce1": [0.73, -0.73], "Ce2": 0.24}, "spin_polarisation_at_fermi_level_percent": 37, "list_of_orders": [{"order": "the ground state's order (spins opposed in none of the Ce1–Ce1 pairs at 3.95 Å, none at 4.37 Å, all at 5.47 Å, none at 5.89 Å and all at 6.14 Å)", "energy_meV_per_magnetic_atom": -1.6}, {"order": "parallel spins", "energy_meV_per_magnetic_atom": 0}, {"order": "spins opposed in none of the Ce1–Ce1 pairs at 3.95 Å, half at 4.37 Å, half at 5.47 Å, half at 5.89 Å and half at 6.14 Å", "energy_meV_per_magnetic_atom": 1.3}, {"order": "spins opposed in none of the Ce1–Ce1 pairs at 3.95 Å, all at 4.37 Å, none at 5.47 Å, all at 5.89 Å and none at 6.14 Å", "energy_meV_per_magnetic_atom": 1.9}, {"order": "spins opposed in none of the Ce1–Ce1 pairs at 3.95 Å, all at 4.37 Å, all at 5.47 Å, all at 5.89 Å and all at 6.14 Å", "energy_meV_per_magnetic_atom": 5.0}]}, "ground_state": {"method": "r²SCAN", "program": "dft", "energy_above_hull_meV_per_atom": 0}, "notes_on_the_results": {"notes": ["By their coarse meshes of k-points, the list's energies can be several meV off.", "The magnetic order is undecided, since the lowest states are too close to rank with confidence. One of them has a net moment of 1.1 μB per formula unit, and the values are for another. Spins are parallel out to 4.37 Å, and opposed in all of the Ce1–Ce1 pairs at 5.47 Å and in none at 5.89 Å. That leaves out the Ce atoms with smaller moments. The pairs that S bridges at over 140° are Ce–S–Ce at 5.89 Å (159°) and 5.99 Å (180°), all parallel; and Ce–S–Ce at 6.14 Å (180°), all opposed.", "This is the lowest state found from 15 collinear starts. The list's distances and energies, per magnetic atom, are from rougher runs with fewer k-points, on the structure relaxed from parallel spins. With the full k-points, and relaxed only where that promised a gain, this state lies 2.0 meV per magnetic atom below parallel spins. Relaxing this order promised next to no gain, so its structure is the one to which the parallel start relaxed. The list leaves out further states, from +3.3 up. The atoms that count as magnetic here are half of the Ce.", "It isn't a half-metal: the minority spin has a gap of 0.36 eV, but the Fermi level lies 0.05 eV below it."]}}